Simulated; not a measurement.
{"formula": "FeS2", "space_group": "Pa-3", "property": "sound speeds, the Debye temperature, and rough estimates of the thermal conductivity", "method": {"name": "Christoffel's equation for sound, starting from the crystal as relaxed in r²SCAN+D3", "program": "dft", "run_in": "r²SCAN+D3", "by_quantity": ["Debye temperature, longitudinal speed of sound, transverse speed of sound: r²SCAN+D3, from the elastic constants"], "in_general": "The elastic constants, from strained cells in the ground state's own method, give the speeds and the Debye temperature. Cahill's model gives the conductivity of a glass, and Slack's formula a rough one for the crystal, with no scattering calculated and the anharmonicity guessed from Poisson's ratio. In our test on 51 measured crystals, with r²SCAN's elastic constants, Slack's was typically off by a factor of 2.6, either way. The ground state's own program gives the stresses. Our own scripts fit the elastic constants to them, and apply the published formulas."}, "values": {"longitudinal_sound_speed_of_a_polycrystal_in_km/s": 8.42, "shear_sound_speed_of_a_polycrystal_in_km/s": 5.42, "Debye_mean_of_the_sound_speeds_in_km/s": 5.92, "highest_sound_speed_in_any_direction_in_km/s": 9.11, "lowest_sound_speed_in_any_direction_in_km/s": 4.95, "acoustic_impedance_of_a_polycrystal_in_MRayl": 43.2, "Debye_temperature_from_the_elastic_constants_in_K": 751, "least_lattice_thermal_conductivity_at_300_K_by_Cahill's_model_in_W/(m_K)": 1.43, "lattice_thermal_conductivity_at_300_K_by_Slack's_formula_in_W/(m_K)": 70.5}, "structure": {"cell": {"a": 5.375}, "sites": [["Fe", "4a", 0, 0, 0], ["S", "8c", 0.3848, 0.3848, 0.3848]], "relaxed_in": "r²SCAN+D3", "starting_structure": "a measured one from the Crystallography Open Database"}, "notes_on_the_results": {"notes": ["Sound, from the elastic constants by the DFT code's r²SCAN+D3: in a polycrystal 8.42 km/s lengthwise and 5.42 in shear, from a bulk modulus of 162 GPa, a shear modulus of 151 GPa and a density of 5.13 g/cm³. Its acoustic impedance is 43.2 MRayl.", "The three waves' speeds in km/s are 9.11, 4.95 and 4.95 along a. Over all directions they range from 4.95 to 9.11.", "Debye temperature: 751 K, from a mean speed of 5.92 km/s, which is over the single crystal's directions and weights the slowest waves most.", "Cahill's model gives 1.43 W/(m K) at 300 K for the conductivity that its lattice would have as a glass, which is roughly the least that it could have.", "Slack's formula gives 71 W/(m K) at 300 K, for 12 atoms in the primitive cell and a Grüneisen parameter of 1.10, which is only guessed from Poisson's ratio, 0.15. No scattering of phonons was calculated."]}, "run_times": {"this_calculation": ["r²SCAN+D3 relaxation in a fixed cell for the elastic constants, 2 runs (12 atoms, 432 k-points, 3 steps): 33 to 59 s each on 16 vCPUs (Intel Xeon)."]}}